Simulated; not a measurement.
{"formula": "Y2MnPdO6", "space_group": "P2_1/c", "property": "band gap", "method": {"name": "HSE06, without phonons or spin–orbit coupling", "program": "dft", "known_error": "In our tests on 44 magnetic insulators of 3d metals, HSE06 missed the measured gap, mostly an edge of absorption, by 0.7 eV on average, and was usually too wide."}, "notes": ["The least direct gap is taken within one spin.", "Coordinates of k are in the reciprocal axes of the conventional cell.", "The remaining notes are on the crystal's structure and ground state.", "r²SCAN+U can choose the wrong magnetic order, or give one to a crystal that really has none."], "caution": "Some of these results are doubtful; see the notes after them.", "values": {"band_gap_eV": 1.74, "gap_type": "between opposite spins", "valence_top_at": "zone-boundary point k = (0.5, 0, 0)", "conduction_bottom_at": "Γ", "least_direct_gap_eV": 1.99, "least_direct_gap_at": "zone-boundary point k = (0, 0.5, 0.5)", "sizes_of_the_largest_moments_within_atomic_spheres_μB": {"Mn": 2.85, "Pd": 1.22}}, "structure": {"cell": {"a": 5.297, "b": 5.715, "c": 9.183, "beta": 123.89}, "sites": [["Y", "4e", 0.2756, 0.076, 0.7522], ["Mn", "2a", 0, 0, 0], ["Pd", "2d", 0.5, 0, 0.5], ["O", "4e", 0.1102, 0.0508, 0.2352], ["O", "4e", 0.2363, 0.7121, 0.0675], ["O", "4e", 0.3526, 0.1756, 0.0548]], "relaxed_in": "r²SCAN+U (U = 1.7 eV on Mn)", "starting_structure": "a calculated one from the Open Quantum Materials Database"}, "ground_state": {"method": "r²SCAN+U", "program": "dft", "energy_above_hull_meV_per_atom": 80, "band_gap_eV": 0.53, "magnetic_order": "ferromagnetic", "kind_of_order_is_decided_in_this_method": false}, "notes_on_the_results": {"notes": ["The valence top is in the majority spin, and the conduction bottom in the other.", "HSE06 can hold up moments and open a false gap in a compound of a 4d or 5d metal that is really a metal, as many ruthenates and molybdates are.", "The remaining notes are on the crystal's structure and ground state.", "The magnetic order is undecided, since the lowest states are too close to rank with confidence."]}, "run_times": {"this_property": ["HSE06 single point with band energies (20 atoms, 36 k-points, bands at 9 k-points, spin-polarised): 49 s on 16 vCPUs (AMD EPYC)."]}}